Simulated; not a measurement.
{"formula": "TaS2", "space_group": "R3m", "property": "relaxed structure and formation energy", "method": {"name": "r²SCAN+rVV10", "program": "dft", "known_error": "On layered crystals in our tests, it missed measured formation enthalpies by 0.08 eV per atom and volumes by 1.9% on average. Its competing phases and elements may have used any of our builds. Put on one zero, their energies agreed within 0.13 meV per atom in nine of ten, but about one magnetic run in fifty ended in another state."}, "notes": ["The values with spin–orbit coupling rest on a further run, with no atom moved and the spins started along c. All the others leave it out.", "The hull is built from a list of measured and predicted phases of these elements, in the same method. Most of those were relaxed by a learned potential and then loosely by DFT, which in a few left the potential's cell as it was.", "In our tests the cohesive energies of 22 transition metals missed by 0.4 eV per atom on average, and a compound carries its elements' errors in proportion.", "The states at the Fermi level are averaged over about 0.1 eV.", "A label such as Ta1 counts that element's sites, in the structure's order.", "The formation energy is relative to bcc Ta and orthorhombic S₈.", "The relaxed crystal is itself among the listed phases, one from the Materials Project."], "caution": "Some of these results are doubtful; see the notes after them.", "structure": {"cell": {"a": 3.344, "c": 36.002}, "sites": [["Ta", "3a", 0, 0, 0], ["Ta", "3a", 0, 0, 0.166], ["S", "3a", 0, 0, 0.2909], ["S", "3a", 0, 0, 0.4564], ["S", "3a", 0, 0, 0.5423], ["S", "3a", 0, 0, 0.7091]], "relaxed_in": "r²SCAN+rVV10", "before_relaxation": {"source": "a calculated one from the Materials Project", "space_group": "R3m", "cell": {"a": 3.36, "c": 37.401}, "sites": [["Ta", "3a", 0, 0, 0], ["Ta", "3a", 0, 0, 0.166], ["S", "3a", 0, 0, 0.2926], ["S", "3a", 0, 0, 0.4581], ["S", "3a", 0, 0, 0.5406], ["S", "3a", 0, 0, 0.7074]]}}, "values": {"formation_energy_eV_per_atom": -1.202, "energy_above_hull_meV_per_atom": 6, "cohesive_energy_eV_per_atom": 6.03, "band_gap_eV": 0.0, "states_at_fermi_level_per_eV_per_atom": 0.54, "unenhanced_sommerfeld_coefficient_mJ_per_K2_per_mol_of_atoms": 1.27, "density_g_per_cm3": 7.0, "volume_Å3_per_atom": 19.37, "magnetic_order": "ferromagnetic", "kind_of_order_is_decided_in_this_method": false, "net_moment_μB_per_formula_unit": 0.25, "formation_energy_with_spin_orbit_eV_per_atom": -1.198, "band_gap_with_spin_orbit_eV": 0.0, "dimensions_of_bonding": 2, "is_polar": true, "nearest_neighbours_Å": {"Ta–S": 2.46}, "neighbours": {"Ta1": "6 S at 2.46 Å [TaS₆ octahedron, angles 86 to 94°]", "Ta2": "6 S (3 at 2.47 and 3 at 2.48 Å) and 6 Ta at 3.34 Å [TaS₆ trigonal prism]", "S1": "3 Ta at 2.46 Å", "S2": "3 Ta at 2.47 Å", "S3": "3 Ta at 2.48 Å", "S4": "3 Ta at 2.46 Å"}, "lowest_mixture_of_other_formulas": [{"formula": "Ta27S50", "space_group": "P1", "share_of_atoms": 0.828, "formation_energy_eV_per_atom": -1.245, "structure_is_from": "the Materials Project"}, {"formula": "TaS3", "space_group": "P2_1/m", "share_of_atoms": 0.172, "formation_energy_eV_per_atom": -0.964, "structure_is_from": "the Materials Project"}], "energy_above_that_mixture_meV_per_atom": -6}, "measured": ["Measured on TaS2 (1T, P-3m1): Sommerfeld coefficient 0.467 mJ/(K²·mol of atoms) (quenched; linear fit, low-temperature points deviate upward, low-temperature heat capacity).", "Measured on TaS2 (1T, P-3m1): Sommerfeld coefficient 0.467 mJ/(K²·mol of atoms) (powder, quenched; linear fit, large low-T deviation, may include impurity contribution, low-temperature heat capacity).", "Measured on TaS2 (1T, P-3m1): Sommerfeld coefficient 0.9 mJ/(K²·mol of atoms) (quenched with excess S; low-temperature points deviate upward, low-temperature heat capacity).", "Measured on TaS2 (phase not stated): cohesive energy 5.87 eV per atom.", "Measured on TaS2 (hexagonal, P63/mmc): density 6.86 g/cm³.", "Measured on TaS2 (trigonal): density 7.16 g/cm³ (powder, x-ray diffraction).", "Measured on TaS2 (phase not stated): density 6.9 g/cm³.", "Measured on TaS2 (phase not stated): formation enthalpy -84.6 kcal/mol (298 K).", "Measured on TaS2 (P63/mmc): formation enthalpy -354 kJ/mol (powder, Kubaschewski's thermochemical tables).", "Measured on TaS2 (hexagonal): formation enthalpy -354 kJ/mol (298 K).", "Measured on TaS2 (Fmm2): volume 35.06 Å³/atom (diffraction)."], "notes_on_the_results": {"notes": ["A learned potential took the relaxation's first steps, and DFT finished it. Its relaxation looked for no distortion of lower symmetry, except any that an order of spins or orbitals brings. A separate calculation of its harmonic phonons, in the same method, gave an imaginary mode. That may mean that the crystal would distort at 0 K, but in a metal or a magnet it can also be only an error of that calculation. These values are for the structure as given.", "Through its 6 S, each Ta shares edges with 6 Ta.", "The strongest bonds, judged by their lengths, form layers, and the shortest contact between those is S–S at 3.49 Å.", "The crystal lies 6 meV per atom above another structure of this formula, a measured one (COD 9007815) in space group P6_3/mmc. That structure has a formation energy of −1.209 eV per atom and 19.5 Å³ per atom, and is listed with 6 atoms in its primitive cell. On its own mesh of k-points, that structure's gap is zero in r²SCAN+rVV10 (a full calculation may find another magnetic order, and a gap that differs by about 1 eV).", "The magnetic order is undecided, since a rougher run with opposed spins, which are slight within the atomic spheres, ended near or below parallel spins and wasn't followed up. DFT often gives a metal weak moments that the real one lacks, so this one's may not be real.", "Its states at the Fermi level have no value with spin–orbit coupling, since the ground state and the further runs with it and without it don't all have the same net moment, which may or may not be the coupling's doing."]}, "run_times": {"relaxation_and_ground_state": ["r²SCAN+rVV10 single point, 9 runs (6 atoms): from 7 s (432 k-points, light settings) to 14 s (196 k-points, spin-polarised, light settings) on 4 vCPUs (AMD EPYC), summing to 92 s.", "r²SCAN+rVV10 single point, 7 runs (spin-polarised, light settings): from 10 s (12 atoms, 256 k-points) to 60 s (24 atoms, 196 k-points) on 16 vCPUs, summing to 2.2 min.", "r²SCAN+rVV10 relaxation, 5 runs (6 atoms): from 12 s (1,024 k-points, 6 steps) to 71 s (810 k-points, spin-polarised, 6 steps) on 16 vCPUs, summing to 2.4 min.", "r²SCAN+rVV10 single point with band energies (6 atoms, 1,024 k-points, bands at 208 k-points, spin-polarised): 15 s on 16 vCPUs (AMD EPYC).", "r²SCAN+rVV10 single point with density of states, 2 runs (6 atoms, 196 k-points, 1,568-point k-mesh for the density of states, spin-polarised): 7 s each on 16 vCPUs (AMD EPYC).", "r²SCAN+rVV10+SOC single point with density of states (6 atoms, 196 k-points, 1,568-point k-mesh for the density of states): 38 s on 16 vCPUs (AMD EPYC).", "Together these used 98 vCPU-minutes."]}}